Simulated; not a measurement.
{"formula": "Cs3As5O9", "space_group": "P31m", "property": "phonon spectrum", "method": {"name": "harmonic phonons by finite displacements in r²SCAN", "program": "Our DFT code for the forces and phonopy 4.13 for the interpolation, with our own scripts for the force constants and sums", "known_error": "In our tests of r²SCAN, 11 of 136 crystals with a measured structure had an imaginary mode, and in 7 crystals whose lowest mode was at 20i to 73i cm⁻¹, VASP's lay within 9 cm⁻¹ of it."}, "notes": ["The force constants are from frozen waves at 4 distinct wavevectors, on a superlattice that is at least 12 Å across.", "The LO–TO splitting is from Born charges and ε∞ found by perturbation theory in our DFT code with r²SCAN.", "The optical frequencies at Γ are without the shift of the longitudinal modes.", "The zone's boundary is listed only where a wave doubles the cell.", "The dispersion's lines are in the reciprocal axes of the conventional cell, and run from Γ up to the wave that doubles the primitive cell. A point with * is interpolated, which is least sure for the lowest branches, and can make a real mode imaginary. At ζ = 0 the longitudinal modes have their shift for that direction.", "A negative frequency is an imaginary one.", "The remaining notes are on the crystal's structure and ground state.", "The gap in r²SCAN is typically 20 to 30% too narrow, by our tests."], "caution": "Some of these results are doubtful; see the notes after them.", "structure": {"cell": {"a": 8.586, "c": 6.039}, "sites": [["Cs", "3c", 0.3703, 0, 0], ["As", "2b", "1/3", "2/3", 0.473], ["As", "3c", 0.7385, 0, 0.5046], ["O", "3c", 0.6822, 0, 0.2386], ["O", "6d", 0.1839, 0.7123, 0.629]], "relaxed_in": "r²SCAN", "starting_structure": "a measured one from the Crystallography Open Database"}, "values": {"has_imaginary_modes": true, "most_imaginary_frequency_cm-1": -34, "most_imaginary_at": "Γ", "highest_frequency_cm-1": 875, "optical_frequencies_at_gamma_cm-1": [-34, 39, 39, 47, 54, 54, 59, 59, 62, 69, 69, 81, 95, 97, 97, 99, 122, 122, 141, 141, 150, 156, 194, 225, 225, 253, 253, 279, 291, 291, 339, 346, 346, 457, 457, 473, 473, 548, 556, 556, 562, 655, 655, 746, 757, 838, 838, 852], "highest_longitudinal_frequency_at_gamma_cm-1": 875, "frequencies_at_zone_boundary_cm-1": {"A": [-33, 24, 24, 37, 37, 45, 45, 47, 52, 57, 57, 63, 74, 75, 75, 99, 99, 100, 102, 119, 119, 135, 135, 150, 156, 192, 225, 225, 254, 254, 278, 291, 291, 339, 344, 344, 455, 455, 475, 475, 549, 556, 556, 583, 649, 649, 744, 757, 843, 843, 875], "M": [23, 25, 29, 30, 34, 37, 45, 50, 57, 58, 61, 62, 66, 77, 80, 91, 93, 100, 122, 123, 131, 133, 142, 147, 157, 164, 224, 235, 253, 259, 286, 291, 293, 338, 348, 362, 451, 463, 472, 477, 554, 554, 558, 614, 638, 702, 752, 754, 840, 842, 850], "L": [24, 29, 32, 38, 39, 41, 44, 44, 53, 56, 59, 63, 68, 73, 78, 91, 92, 95, 119, 122, 127, 128, 142, 147, 158, 164, 220, 234, 254, 260, 284, 287, 288, 337, 345, 356, 450, 460, 474, 480, 554, 559, 567, 600, 626, 673, 749, 751, 846, 852, 861]}, "dispersion_cm-1": {"(ζ, 0, 0)": {"ζ = 0": [-34, 0, 0, 0, 39, 41, 47, 54, 55, 59, 60, 62, 69, 74, 81, 95, 97, 97, 99, 122, 126, 141, 145, 150, 156, 194, 225, 225, 253, 260, 279, 291, 294, 339, 346, 360, 457, 465, 473, 473, 548, 556, 562, 606, 655, 700, 746, 757, 838, 842, 852], "ζ = 1/4*": [-10, 16, 19, 25, 38, 39, 46, 52, 55, 59, 62, 63, 70, 73, 81, 88, 94, 97, 109, 123, 130, 137, 139, 153, 154, 181, 224, 231, 253, 259, 283, 291, 293, 339, 347, 361, 454, 464, 472, 475, 551, 555, 560, 609, 648, 701, 749, 756, 839, 842, 851], "ζ = 1/2": [23, 25, 29, 30, 34, 37, 45, 50, 57, 58, 61, 62, 66, 77, 80, 91, 93, 100, 122, 123, 131, 133, 142, 147, 157, 164, 224, 235, 253, 259, 286, 291, 293, 338, 348, 362, 451, 463, 472, 477, 554, 554, 558, 614, 638, 702, 752, 754, 840, 842, 850]}, "(ζ, ζ, 0)": {"ζ = 0": [-34, 0, 0, 0, 39, 41, 47, 54, 55, 59, 60, 62, 69, 74, 81, 95, 97, 97, 99, 122, 126, 141, 145, 150, 156, 194, 225, 225, 253, 260, 279, 291, 294, 339, 346, 360, 457, 465, 473, 473, 548, 556, 562, 606, 655, 700, 746, 757, 838, 842, 852], "ζ = 1/3*": [18, 23, 23, 35, 35, 40, 46, 46, 54, 54, 61, 61, 75, 75, 75, 98, 98, 99, 120, 120, 127, 139, 146, 146, 160, 160, 215, 245, 245, 261, 286, 292, 292, 343, 343, 363, 448, 468, 468, 479, 556, 556, 557, 623, 623, 703, 754, 754, 841, 841, 850], "ζ = 1/2": [23, 25, 29, 30, 34, 37, 45, 50, 57, 58, 61, 62, 66, 77, 80, 91, 93, 100, 122, 123, 131, 133, 142, 147, 157, 164, 224, 235, 253, 259, 286, 291, 293, 338, 348, 362, 451, 463, 472, 477, 554, 554, 558, 614, 638, 702, 752, 754, 840, 842, 850]}, "(0, 0, ζ)": {"ζ = 0": [-34, 0, 0, 0, 39, 39, 47, 54, 54, 59, 59, 62, 69, 69, 95, 96, 97, 97, 104, 122, 122, 141, 141, 150, 158, 195, 225, 225, 253, 253, 279, 291, 291, 339, 346, 346, 457, 457, 473, 473, 548, 556, 556, 582, 655, 655, 746, 760, 838, 838, 875], "ζ = 1/4*": [-33, 21, 21, 33, 33, 36, 48, 52, 52, 57, 58, 58, 72, 72, 90, 98, 98, 98, 103, 121, 121, 138, 138, 150, 157, 194, 225, 225, 254, 254, 279, 291, 291, 339, 345, 345, 456, 456, 474, 474, 549, 556, 556, 583, 652, 652, 745, 758, 841, 841, 875], "ζ = 1/2": [-33, 24, 24, 37, 37, 45, 45, 47, 52, 57, 57, 63, 74, 75, 75, 99, 99, 100, 102, 119, 119, 135, 135, 150, 156, 192, 225, 225, 254, 254, 278, 291, 291, 339, 344, 344, 455, 455, 475, 475, 549, 556, 556, 583, 649, 649, 744, 757, 843, 843, 875]}}, "density_of_states": {"bin_width_cm-1": 50, "percent_of_modes": [15, 20, 11, 5, 4, 9, 4, 2, 1, 7, 0, 7, 3, 2, 2, 3, 4, 2], "percent_imaginary": 0.6}, "mean_frequency_cm-1": null, "zero_point_energy_meV_per_atom": null, "vibrational_entropy_J_per_K_mol_atoms": null, "isochoric_heat_capacity_J_per_K_mol_atoms": null}, "ground_state": {"method": "r²SCAN", "program": "our DFT code", "energy_above_hull_meV_per_atom": 0, "magnetic_order": "none"}, "notes_on_the_results": {"notes": ["There are imaginary modes at 2 of the 4 wavevectors that were calculated. The lowest calculated mode is 34i cm⁻¹ at Γ. It has 84% of its kinetic energy on O, and moves the atoms mostly perpendicular to c. O moves furthest. So the crystal would distort at 0 K, unless zero-point motion prevents it. Heat can make such a structure stable, which harmonic phonons can't show.", "The sums over the modes don't count as values, since they need every mode to be real. With every imaginary mode, which is 0.6% of all, taken as a real one of the same size, the sums over the zone give a mean frequency of 284 cm⁻¹, a zero-point energy of 52.9 meV per atom, and at 298 K an entropy of 32.3 and a heat capacity of 20.3 J/(K·mol of atoms). The lowest gap in the spectrum runs from 195 to 214 cm⁻¹."]}, "run_times": {"this_property": ["Our DFT code, r²SCAN single point (17 atoms, 48 k-points): 31 s on 4 vCPUs (AMD EPYC).", "Our DFT code, r²SCAN single point, 84 runs: from 9 s (17 atoms, 48 k-points) to 32 s (34 atoms, 24 k-points) on 16 vCPUs, summing to 28 min.", "Our DFT code, r²SCAN DFPT permittivity and Born charges with their ground state (17 atoms, 36 k-points, further k-points of its own for the field's response): 17 s on 16 vCPUs (AMD EPYC).", "phonopy, phonon spectrum and thermal properties from given force constants (17 atoms): 9 s on 4 vCPUs (Intel Xeon).", "phonopy, phonon density of states from given force constants (17 atoms): 4 s on 4 vCPUs (Intel Xeon).", "phonopy, phonon dispersion from given force constants (17 atoms): 2 s on 4 vCPUs (Intel Xeon).", "Together these used 7.7 vCPU-hours."]}}